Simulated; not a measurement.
{"formula": "Rb4IrO5", "space_group": "I4", "property": "magnetic ground state among collinear orders", "method": {"name": "r²SCAN", "program": "dft", "known_error": "On insulators without a U in our tests, it told rightly whether a magnet has a net moment or is an antiferromagnet in 124 of 135, missed measured ordered moments by 0.4 μB on average, and gave an order to 9 of 22 that really have none. Its competing phases and elements may have used any of our builds. Put on one zero, their energies agreed within 0.13 meV per atom in nine of ten, but about one magnetic run in fifty ended in another state."}, "notes": ["The moments are spins alone, and a site's is that within a sphere whose radius is about 0.4 of its atom's shortest bond. That holds only a third to three quarters of a 4d or 5d ion's spin.", "A label such as O1 counts that element's sites, in the structure's order.", "The values with spin–orbit coupling rest on a further run, with no atom moved and the spins started along c. All the others leave it out.", "With spin–orbit coupling a gap in r²SCAN is usually too narrow, so it needn't be nearer the real one than the gap without.", "The magnetic orders were compared without spin–orbit coupling, which is strong on Ir, and can change which is lowest."], "caution": "Some of these results are doubtful; see the notes after them.", "structure": {"cell": {"a": 8.4, "c": 5.642}, "sites": [["Rb", "8c", 0.0986, 0.2991, 0], ["Ir", "2a", 0, 0, 0.457], ["O", "2a", 0, 0, 0.1297], ["O", "8c", 0.0717, 0.2147, 0.5066]], "relaxed_in": "r²SCAN", "starting_structure": "a calculated one from the Alexandria database"}, "values": {"magnetic_order": "antiferromagnetic", "kind_of_order_is_decided_in_this_method": true, "net_moment_μB_per_formula_unit": 0.0, "site_moments_μB": {"Ir": [1.02, -1.02], "O1": [0.2, -0.2], "O2": [0.25, -0.25]}, "with_spin_orbit": {"sizes_of_spin_moments_μB": {"Ir": 0.97, "O": 0.23}}, "without_it_on_the_same_k_points": {"sizes_of_spin_moments_μB": {"Ir": 1.02, "O": 0.24}}, "list_of_orders": [{"order": "the ground state's order (spins opposed in none of the Ir–Ir pairs at 5.64 Å and all at 6.58 Å)", "energy_meV_per_magnetic_atom": -7.0}, {"order": "spins opposed in all of the Ir–Ir pairs at 5.64 Å and half at 6.58 Å", "energy_meV_per_magnetic_atom": -5.3}, {"order": "spins opposed in none of the Ir–Ir pairs at 5.64 Å and half at 6.58 Å", "energy_meV_per_magnetic_atom": -4.2}, {"order": "parallel spins", "energy_meV_per_magnetic_atom": 0}]}, "ground_state": {"method": "r²SCAN", "program": "dft", "energy_above_hull_meV_per_atom": 26}, "notes_on_the_results": {"notes": ["By their coarse meshes of k-points, the list's energies can be several meV off.", "Spins are parallel out to 5.64 Å, and opposed in all of the Ir–Ir pairs at 6.58 Å and in none at 8.40 Å. The spins form alternating (100) layers, 4.2 Å apart.", "This is the lowest state found from five collinear starts. The list's distances and energies, per Ir, are from rougher runs with fewer k-points, on the structure relaxed from parallel spins. With the full k-points, and relaxed only where that promised a gain, this state lies 7.0 meV per Ir below parallel spins. Relaxing this order promised next to no gain, so its structure is the one to which the parallel start relaxed. The list leaves out the state without moments, which lies at +898.", "Without a U, the gap in r²SCAN of a compound with moments on an open d shell can be several times too narrow."]}}